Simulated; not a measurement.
{"formula": "Na2Ni2TiS4", "space_group": "C2/m", "property": "relaxed structure and formation energy", "method": {"name": "r²SCAN", "program": "dft", "known_error": "On magnetic metals in our tests, it missed measured formation enthalpies by 0.08 eV per atom and volumes by 2% on average. Its competing phases and elements may have used any of our builds. Put on one zero, their energies agreed within 0.13 meV per atom in nine of ten, but about one magnetic run in fifty ended in another state."}, "notes": ["A learned potential took the relaxation's first steps, and DFT finished it. No distortion of lower symmetry was looked for, except any that an order of spins or orbitals brings, so the crystal may be unstable against one.", "The hull is built from a list of measured and predicted phases of these elements, in the same method. Most of those were relaxed by a learned potential and then loosely by DFT, which in a few left the potential's cell as it was.", "In our tests the cohesive energies of 22 transition metals missed by 0.4 eV per atom on average, and a compound carries its elements' errors in proportion.", "The states at the Fermi level are averaged over about 0.1 eV.", "A label such as S1 counts that element's sites, in the structure's order.", "Our list of phases has no other structure of this formula, so none was compared.", "r²SCAN can give a metal moments that are too large, or that the real one lacks, and can choose the wrong order."], "caution": "Some of these results are doubtful; see the notes after them.", "values": {"formation_energy_eV_per_atom": -1.093, "energy_above_hull_meV_per_atom": 30, "cohesive_energy_eV_per_atom": 4.2, "band_gap_eV": 0.0, "states_at_fermi_level_per_eV_per_atom": 0.38, "unenhanced_sommerfeld_coefficient_mJ_per_K2_per_mol_of_atoms": 0.9, "density_g_per_cm3": 3.71, "volume_Å3_per_atom": 16.89, "magnetic_order": "ferrimagnetic", "kind_of_order_is_decided_in_this_method": false, "net_moment_μB_per_formula_unit": 1.65, "dimensions_of_bonding": 3, "is_polar": false, "nearest_neighbours_Å": {"Ni–S": 2.22, "Ti–S": 2.47, "Na–S": 2.88}, "neighbours": {"Na": "7 S (2 at 2.88, 3 at 2.95 and 2 at 3.04 Å)", "Ni": "4 S (2 at 2.22, 1 at 2.23 and 1 at 2.35 Å), 2 Ni at 2.51 Å and 2 Ti at 3.01 Å [NiS₄ tetrahedron, angles 106 to 113°]", "Ti": "6 S (4 at 2.47 and 2 at 2.52 Å) and 4 Ni at 3.01 Å [TiS₆ octahedron]", "S1": "3 Ni (2 at 2.22 and 1 at 2.35 Å), 1 Ti at 2.52 Å and 3 Na (2 at 2.88 and 1 at 2.95 Å)", "S2": "1 Ni at 2.23 Å, 2 Ti at 2.47 Å and 4 Na (2 at 2.95 and 2 at 3.04 Å)"}, "shortest_distances_of_other_pairs_Å": {"Na–Ni": 3.22, "Na–Na": 3.32, "Ti–Ti": 3.55, "Na–Ti": 3.62}, "lowest_mixture_of_other_formulas": [{"formula": "NaNiTiS3", "space_group": "P2_1/m", "share_of_atoms": 0.444, "formation_energy_eV_per_atom": -1.25, "structure_is_from": "Alexandria"}, {"formula": "Na4TiS4", "space_group": "P-1", "share_of_atoms": 0.333, "formation_energy_eV_per_atom": -1.463, "structure_is_by_analogy": true}, {"formula": "Ni3S2", "space_group": "R32", "share_of_atoms": 0.185, "formation_energy_eV_per_atom": -0.432, "structure_is_from": "the Materials Project"}, {"formula": "Ni", "share_of_atoms": 0.037}], "energy_above_that_mixture_meV_per_atom": 30}, "structure": {"cell": {"a": 13.262, "b": 3.547, "c": 6.919, "beta": 110.86}, "sites": [["Na", "4i", 0.1325, 0, 0.5566], ["Ni", "4i", 0.3184, 0, 0.0087], ["Ti", "2a", 0, 0, 0], ["S", "4i", 0.2005, 0, 0.1938], ["S", "4i", 0.4865, 0, 0.2388]], "relaxed_in": "r²SCAN", "before_relaxation": {"source": "a calculated one from the Alexandria database", "space_group": "C2/m", "cell": {"a": 13.19, "b": 3.54, "c": 6.978, "beta": 109.81}, "sites": [["Na", "4i", 0.1326, 0, 0.5593], ["Ni", "4i", 0.3236, 0, 0.011], ["Ti", "2a", 0, 0, 0], ["S", "4i", 0.201, 0, 0.1888], ["S", "4i", 0.4887, 0, 0.2425]]}}, "notes_on_the_results": {"notes": ["Through its 7 S, Na shares faces with 3 Na and 1 Ti, edges with 4 Na, 3 Ni and 1 Ti, and corners with 7 Ni and 6 Ti. Through its 4 S, Ni shares edges with 3 Na, 2 Ni and 2 Ti, and corners with 7 Na, 2 Ni (Ni–S–Ni 106°) and 1 Ti. Through its 6 S, Ti shares faces with 2 Na, edges with 2 Na, 4 Ni and 2 Ti, and corners with 12 Na and 2 Ni.", "The formation energy is relative to bcc Na, ferromagnetic fcc Ni, ω-Ti (lower in r²SCAN than its usual form) and orthorhombic S₈.", "The magnetic order is undecided, since the lowest states are too close to rank with confidence."]}, "run_times": {"relaxation_and_ground_state": ["The learned potential PET-OMat, first guess at the structure, which DFT may not use (9 atoms): 10 s on 4 vCPUs (AMD EPYC).", "r²SCAN single point, 2 runs (9 atoms): 19 s (80 k-points, spin-polarised) and 29 s (324 k-points, light settings) on 4 vCPUs (Intel Xeon).", "r²SCAN single point, 19 runs (spin-polarised): from 10 s (9 atoms, 384 k-points, light settings) to 3.5 min (36 atoms, 192 k-points) on 16 vCPUs (Intel Xeon), summing to 13 min.", "r²SCAN relaxation, 2 runs (spin-polarised): 22 s (9 atoms, 288 k-points, 8 steps) and 5.2 min (36 atoms, 72 k-points, 15 steps) on 16 vCPUs (Intel Xeon).", "r²SCAN single point, 2 runs (spin-polarised, light settings): 67 s (18 atoms, 180 k-points) and 96 s (9 atoms, 324 k-points) on 16 vCPUs (Intel Xeon).", "r²SCAN single point with band energies (9 atoms, 768 k-points, bands at 424 k-points, spin-polarised): 55 s on 16 vCPUs (Intel Xeon).", "Together these used 6.0 vCPU-hours."]}}